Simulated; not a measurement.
{"series": "Ions by the loss of Br from SnBrₙI, in the gas", "what_changes": "the number of Br ligands, n", "about": "These values are gathered from the members' own records, and the series may have further members that aren't given here. A pair of members is compared in the methods that have both. The methods disagree on it if two put it in opposite orders, each by more than any stated margin, and it's otherwise too close to tell if one is within that margin. Signs are counted likewise. A percentage is null where the mean size is within the margin. Agreement between methods doesn't show that they're right.", "quantities": [{"quantity": "the threshold at 0 K of dissociative attachment, with the electron on what is lost, in eV", "methods_and_checks": ["A threshold is the least energy that an electron has to bring for the parts at rest, with no barrier or resonance calculated, and a negative one means that the step gives out energy. Single points in PySCF, in a triple-zeta basis with diffuse functions (quadruple zeta for CCSD(T)), on ωB97X-D3(BJ) structures, with a shared spin–orbit shift and, unless the value is vertical, zero-point energy. A member may never have been made. Each ion has the lowest form that any start reached. Other isomers weren't searched for, and may lie lower. Thresholds of attachment aren't checked against measurements."], "members": [{"member": "e⁻ + SnBrI → SnI + Br⁻", "ωB97M-V": -0.05, "PBE0-D3(BJ)": 0.04, "r²SCAN-D4": 0.02, "B2GP-PLYP-D3(BJ)": 0.07, "CCSD(T)": -0.03}, {"member": "e⁻ + SnBr2I → SnBrI + Br⁻", "ωB97M-V": -1.76, "PBE0-D3(BJ)": -1.64, "r²SCAN-D4": -1.61, "B2GP-PLYP-D3(BJ)": -1.76, "CCSD(T)": -1.8}, {"member": "e⁻ + SnBr3I → SnBr2I + Br⁻", "ωB97M-V": -0.38, "PBE0-D3(BJ)": -0.38, "r²SCAN-D4": -0.47, "B2GP-PLYP-D3(BJ)": -0.34, "CCSD(T)": -0.33}], "agreement": {"margin": 0.05, "all methods": {"on_each_member's_sign": {"agree": 2, "disagree": 0, "too_close_to_tell": 1}, "on_each_pair's_order": {"agree": 3, "disagree": 0}}, "PBE0-D3(BJ) against ωB97M-V": {"on_each_member's_sign": {"agree": 2, "disagree": 0, "too_close_to_tell": 1}, "on_each_pair's_order": {"agree": 3, "disagree": 0}, "mean_difference": 0.07, "mean_absolute_difference_as_percent_of_the_mean_size": 9.6, "mean_absolute_difference_in_changes_between_members_as_percent_of_their_mean_size": 7.0}, "r²SCAN-D4 against ωB97M-V": {"on_each_member's_sign": {"agree": 2, "disagree": 0, "too_close_to_tell": 1}, "on_each_pair's_order": {"agree": 3, "disagree": 0}, "mean_difference": 0.0433, "mean_absolute_difference_as_percent_of_the_mean_size": 14.2, "mean_absolute_difference_in_changes_between_members_as_percent_of_their_mean_size": 14.0}, "B2GP-PLYP-D3(BJ) against ωB97M-V": {"on_each_member's_sign": {"agree": 2, "disagree": 0, "too_close_to_tell": 1}, "on_each_pair's_order": {"agree": 3, "disagree": 0}, "mean_difference": 0.0533, "mean_absolute_difference_as_percent_of_the_mean_size": 7.3, "mean_absolute_difference_in_changes_between_members_as_percent_of_their_mean_size": 7.0}, "CCSD(T) against ωB97M-V": {"on_each_member's_sign": {"agree": 2, "disagree": 0, "too_close_to_tell": 1}, "on_each_pair's_order": {"agree": 3, "disagree": 0}, "mean_difference": 0.01, "mean_absolute_difference_as_percent_of_the_mean_size": 5.0, "mean_absolute_difference_in_changes_between_members_as_percent_of_their_mean_size": 5.3}}}, {"quantity": "the threshold at 0 K of dissociative ionisation, in eV", "methods_and_checks": ["A threshold is the least energy that an electron has to bring for the parts at rest, with no barrier or resonance calculated, and a negative one means that the step gives out energy. Single points in PySCF, in a triple-zeta basis with diffuse functions (quadruple zeta for CCSD(T)), on ωB97X-D3(BJ) structures, with a shared spin–orbit shift and, unless the value is vertical, zero-point energy. A member may never have been made. Each ion has the lowest form that any start reached. Other isomers weren't searched for, and may lie lower. The check that follows covers only the members that are marked as within it. On 16 measured thresholds of dissociative ionisation (of halomethanes, three hydrides and three carbonyls), ωB97M-V is off by a mean of 0.25 eV (2.1%), which passes the limit of 3% that was set beforehand, as do its trends."], "members": [{"member": "e⁻ + SnBrI → SnI⁺ + Br + 2 e⁻", "ωB97M-V": 10.21, "PBE0-D3(BJ)": 10.32, "r²SCAN-D4": 10.41, "B2GP-PLYP-D3(BJ)": 10.24, "CCSD(T)": 10.21}, {"member": "e⁻ + SnBr2I → SnBrI⁺ + Br + 2 e⁻", "ωB97M-V": 10.51, "PBE0-D3(BJ)": 10.57, "r²SCAN-D4": 10.68, "B2GP-PLYP-D3(BJ)": 10.47, "CCSD(T)": 10.54}, {"member": "e⁻ + SnBr3I → SnBr2I⁺ + Br + 2 e⁻", "ωB97M-V": 10.92, "PBE0-D3(BJ)": 10.94, "r²SCAN-D4": 10.98, "B2GP-PLYP-D3(BJ)": 10.91, "CCSD(T)": 10.94}], "agreement": {"margin": 0.05, "all methods": {"on_each_member's_sign": {"agree": 3, "disagree": 0}, "on_each_pair's_order": {"agree": 3, "disagree": 0}}, "PBE0-D3(BJ) against ωB97M-V": {"on_each_member's_sign": {"agree": 3, "disagree": 0}, "on_each_pair's_order": {"agree": 3, "disagree": 0}, "mean_difference": 0.0633, "mean_absolute_difference_as_percent_of_the_mean_size": 0.6, "mean_absolute_difference_in_changes_between_members_as_percent_of_their_mean_size": 12.7}, "r²SCAN-D4 against ωB97M-V": {"on_each_member's_sign": {"agree": 3, "disagree": 0}, "on_each_pair's_order": {"agree": 3, "disagree": 0}, "mean_difference": 0.143, "mean_absolute_difference_as_percent_of_the_mean_size": 1.4, "mean_absolute_difference_in_changes_between_members_as_percent_of_their_mean_size": 19.7}, "B2GP-PLYP-D3(BJ) against ωB97M-V": {"on_each_member's_sign": {"agree": 3, "disagree": 0}, "on_each_pair's_order": {"agree": 3, "disagree": 0}, "mean_difference": -0.00667, "mean_absolute_difference_as_percent_of_the_mean_size": 0.3, "mean_absolute_difference_in_changes_between_members_as_percent_of_their_mean_size": 9.9}, "CCSD(T) against ωB97M-V": {"on_each_member's_sign": {"agree": 3, "disagree": 0}, "on_each_pair's_order": {"agree": 3, "disagree": 0}, "mean_difference": 0.0167, "mean_absolute_difference_as_percent_of_the_mean_size": 0.2, "mean_absolute_difference_in_changes_between_members_as_percent_of_their_mean_size": 4.2}}}, {"quantity": "the threshold at 0 K of dissociative attachment, with the electron on what remains, in eV", "methods_and_checks": ["A threshold is the least energy that an electron has to bring for the parts at rest, with no barrier or resonance calculated, and a negative one means that the step gives out energy. Single points in PySCF, in a triple-zeta basis with diffuse functions (quadruple zeta for CCSD(T)), on ωB97X-D3(BJ) structures, with a shared spin–orbit shift and, unless the value is vertical, zero-point energy. A member may never have been made. Each ion has the lowest form that any start reached. Other isomers weren't searched for, and may lie lower. Thresholds of attachment aren't checked against measurements."], "members": [{"member": "e⁻ + SnBrI → SnI⁻ + Br", "ωB97M-V": 1.7, "PBE0-D3(BJ)": 1.78, "r²SCAN-D4": 1.77, "B2GP-PLYP-D3(BJ)": 1.86, "CCSD(T)": 1.7}, {"member": "e⁻ + SnBr2I → SnBrI⁻ + Br", "ωB97M-V": -0.37, "PBE0-D3(BJ)": -0.2, "r²SCAN-D4": -0.14, "B2GP-PLYP-D3(BJ)": -0.29, "CCSD(T)": -0.36}, {"member": "e⁻ + SnBr3I → SnBr2I⁻ + Br", "ωB97M-V": -1.12, "PBE0-D3(BJ)": -0.99, "r²SCAN-D4": -1.0, "B2GP-PLYP-D3(BJ)": -1.08, "CCSD(T)": -1.07}], "agreement": {"margin": 0.05, "all methods": {"on_each_member's_sign": {"agree": 3, "disagree": 0}, "on_each_pair's_order": {"agree": 3, "disagree": 0}}, "PBE0-D3(BJ) against ωB97M-V": {"on_each_member's_sign": {"agree": 3, "disagree": 0}, "on_each_pair's_order": {"agree": 3, "disagree": 0}, "mean_difference": 0.127, "mean_absolute_difference_as_percent_of_the_mean_size": 11.9, "mean_absolute_difference_in_changes_between_members_as_percent_of_their_mean_size": 3.2}, "r²SCAN-D4 against ωB97M-V": {"on_each_member's_sign": {"agree": 3, "disagree": 0}, "on_each_pair's_order": {"agree": 3, "disagree": 0}, "mean_difference": 0.14, "mean_absolute_difference_as_percent_of_the_mean_size": 13.2, "mean_absolute_difference_in_changes_between_members_as_percent_of_their_mean_size": 5.7}, "B2GP-PLYP-D3(BJ) against ωB97M-V": {"on_each_member's_sign": {"agree": 3, "disagree": 0}, "on_each_pair's_order": {"agree": 3, "disagree": 0}, "mean_difference": 0.0933, "mean_absolute_difference_as_percent_of_the_mean_size": 8.8, "mean_absolute_difference_in_changes_between_members_as_percent_of_their_mean_size": 4.3}, "CCSD(T) against ωB97M-V": {"on_each_member's_sign": {"agree": 3, "disagree": 0}, "on_each_pair's_order": {"agree": 3, "disagree": 0}, "mean_difference": 0.02, "mean_absolute_difference_as_percent_of_the_mean_size": 1.9, "mean_absolute_difference_in_changes_between_members_as_percent_of_their_mean_size": 1.8}}}]}